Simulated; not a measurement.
{"formula": "Sr2Cu(PO4)2", "space_group": "C2/m", "property": "band gap and magnetic moments under pressure", "method": {"name": "r²SCAN, from cells of slightly less and more volume with the shape and atoms relaxed, at 0 K", "program": "dft", "known_error": "In our tests of r²SCAN on nine mostly stiff crystals without moments, the gap's dE/d ln V was on average 1.0 eV from the measured one and its dE/dP 7 meV per GPa, though a soft crystal's error per GPa can be many times that, and those tests say nothing of a magnet's slopes."}, "notes": ["The remaining notes are on the crystal's structure and ground state.", "r²SCAN can choose the wrong magnetic order, or give one to a crystal that really has none."], "caution": "Some of these results are doubtful; see the notes after them.", "structure": {"cell": {"a": 11.536, "b": 5.079, "c": 6.578, "beta": 106.5}, "sites": [["Sr", "4i", 0.3286, 0, 0.2839], ["Cu", "2a", 0, 0, 0], ["P", "4i", 0.3577, 0, 0.7914], ["O", "4i", 0.229, 0, 0.64], ["O", "4i", 0.4511, 0, 0.6696], ["O", "8j", 0.13, 0.2548, 0.0608]], "relaxed_in": "r²SCAN", "starting_structure": "a calculated one from the Open Quantum Materials Database"}, "values": {"gap_slope_with_pressure_meV_per_GPa": 8.5, "gap_slope_with_log_volume_eV": -0.61, "least_direct_gap_slope_with_log_volume_eV": -0.76, "log_moment_slope_with_log_volume": 0.07, "hydrostatic_bulk_modulus_GPa": 71.7}, "ground_state": {"method": "r²SCAN", "program": "dft", "energy_above_hull_meV_per_atom": 0, "band_gap_eV": 1.88, "magnetic_order": "antiferromagnetic"}, "notes_on_the_results": {"notes": ["With 2% less and more volume (steps of 0.02 in ln V), and the shape and atoms relaxed, in the same magnetic order, the pressure changes by +1.51 and −1.36 GPa, which is a bulk modulus of 71.7 GPa. Each 1% of volume changes a by 0.30%, b by 0.21% and c by 0.46%, and the angles too.", "The r²SCAN gap changes by +12 meV when squeezed and by −13 meV when stretched, so dE/d ln V is −0.61 eV and dE/dP is 8.5 meV per GPa.", "The least direct gap changes by +15 meV when squeezed and by −15 meV when stretched, so its dE/d ln V is −0.76 eV and its dE/dP is 10.6 meV per GPa.", "The integral of the spin density's size, which is 0.08 μB per atom, changes by −0.13% when squeezed and by +0.13% when stretched, so d ln m/d ln V is 0.07.", "A slope of under 1 eV in the volume is within the method's error, so even its sign is unsure.", "The remaining notes are on the crystal's structure and ground state.", "The crystal's relaxation began in space group P-1 with 13 atoms in the primitive cell, and ended within 0.03 Å of the higher symmetry of space group C2/m.", "Without a U, the gap in r²SCAN of a compound with moments on an open d shell can be several times too narrow."]}, "run_times": {"this_property": ["r²SCAN relaxation in a fixed cell, 9 runs (26 atoms, 108 k-points, spin-polarised): from 25 s (1 step) to 67 s (5 steps) on 16 vCPUs, summing to 7.5 min.", "r²SCAN single point with band energies, 3 runs (26 atoms, 108 k-points, bands at 79 k-points, spin-polarised): 34 to 39 s each on 16 vCPUs (AMD EPYC), summing to 1.8 min.", "Together these used 2.5 vCPU-hours."]}}